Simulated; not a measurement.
{"formula": "MnNi6Ir", "space_group": "P4/mmm", "property": "plasma frequency and Fermi velocity", "method": {"name": "r²SCAN", "program": "The DFT code and BoltzTraP2 26.3.1", "known_error": "In our tests on 28 metals, its plasma frequencies missed the measured ones by 13% in the median and were mostly too high, most of all in the magnets Fe and FeSn, at 1.7 and 2.6 times the measured."}, "notes": ["BoltzTraP2 interpolated the bands from 525 irreducible k-points. The sums over the Fermi surface are at 300 K, without spin–orbit coupling. The plasma frequency is Drude's, unscreened. All electrons are taken to have one mean free path λ, which isn't calculated. Correlations that make electrons heavier are left out.", "These are the figures of the magnetic order that is given, and can change much with that order.", "The remaining notes are on the crystal's structure and ground state.", "The magnetic orders were compared without spin–orbit coupling, which is strong on Ir, and can change which is lowest.", "r²SCAN can give a metal moments that are too large, or that the real one lacks, and can choose the wrong order."], "values": {"plasma_frequency_eV": 5.48, "rms_fermi_velocity_1e5_m_per_s": 3.72, "resistivity_times_mean_free_path_1e-16_ohm_m2": 8.86, "lowest_plasma_frequency_eV": 5.47, "highest_plasma_frequency_eV": 5.48, "resistivity_times_mean_free_path_along_best_axis_1e-16_ohm_m2": 8.31, "resistivity_times_mean_free_path_along_worst_axis_1e-16_ohm_m2": 9.16, "spin_polarisation_of_current_percent": 63}, "structure": {"cell": {"a": 5.046, "c": 3.615}, "sites": [["Mn", "1a", 0, 0, 0], ["Ni", "2f", 0, 0.5, 0], ["Ni", "4k", 0.2512, 0.2512, 0.5], ["Ir", "1c", 0.5, 0.5, 0]], "relaxed_in": "r²SCAN", "starting_structure": "a calculated one from the Alexandria database"}, "ground_state": {"method": "r²SCAN", "program": "dft", "energy_above_hull_meV_per_atom": 31, "magnetic_order": "ferromagnetic"}, "notes_on_the_results": {"notes": ["The plasma frequency is 5.48 eV in the ab plane and 5.47 along c, with a root mean square of 5.48.", "The resistivity times λ is 9.16 × 10⁻¹⁶ Ω m² in the ab plane and 8.31 along c, with a harmonic mean of 8.86.", "The mean plasma frequency is 4.94 eV for the majority spin and 2.36 eV for the minority spin, which add in squares. In these sums the two spins have 0.16 and 0.79 states per eV and atom, with root-mean-square velocities of 8.12 and 1.76 × 10⁵ m/s. With one relaxation time, the current's spin polarisation is 63%, in favour of the majority spin."]}, "run_times": {"this_property": ["r²SCAN single point with band energies, 6 runs (8 atoms, 882 k-points, spin-polarised): from 17 s (bands at 262 k-points) to 35 s (bands at 320 k-points) on 16 vCPUs (Intel Xeon), summing to 2.5 min.", "BoltzTraP2, band interpolation and Boltzmann transport, 3 runs (8 atoms, 19 bands): from 23 s (90 irreducible k-points) to 35 s (525 irreducible k-points) on 4 vCPUs (AMD EPYC), summing to 81 s.", "Together these used 45 vCPU-minutes."]}}